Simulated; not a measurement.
{"formula": "YSc3Pd4", "space_group": "P4/mmm", "property": "electric field gradients and quadrupole couplings", "method": {"name": "r²SCAN", "program": "dft", "known_error": "In our tests on 74 crystals, 83 quadrupole couplings of various elements lay typically 10% from the measured ones, and within 25% four times in five, though small ones can be far off."}, "caution": "Some of these results are doubtful; see the notes after them.", "structure": {"cell": {"a": 4.734, "c": 6.697}, "sites": [["Y", "1a", 0, 0, 0], ["Sc", "1b", 0, 0, 0.5], ["Sc", "1c", 0.5, 0.5, 0], ["Sc", "1d", 0.5, 0.5, 0.5], ["Pd", "4i", 0, 0.5, 0.2636]], "relaxed_in": "r²SCAN", "starting_structure": "a calculated one from the Alexandria database"}, "values": {"sites": null}, "ground_state": {"method": "r²SCAN", "program": "dft", "energy_above_hull_meV_per_atom": 27, "magnetic_order": "none"}, "notes_on_the_results": {"notes": ["The gradients are for atoms at rest. Vzz is the tensor's principal value of largest size, in 10²¹ V/m², and η its asymmetry. C_Q is the size of eQVzz/h, for ⁴⁵Sc, which has spin 7/2 and Q = −220 mb (Stone, IAEA, INDC(NDS)-0833, 2021). A site's number counts its element's sites in the structure's order. None is given as a value, since a gradient at Sc didn't settle.", "At Sc1, Vzz = +0.91 along c and η = 0, so ⁴⁵Sc has C_Q = 4.82 MHz and its highest NQR line at 1.03 MHz. A coarser mesh of k-points changes it by 16%.", "At Sc2, Vzz = −0.99 along c and η = 0, so ⁴⁵Sc has C_Q = 5.26 MHz and its highest NQR line at 1.13 MHz. A coarser mesh of k-points changes it by 9%.", "The gradient at Sc3 didn't settle, since its Vzz of about +0.22 changes by 0.17 on a coarser mesh of k-points.", "Vzz at other sites: Y −0.50, Pd +1.95. Vzz at Y is unsure, since it changes much with the k-points.", "At another element's site that isn't called unsure, a coarser mesh of k-points may change the gradient by up to a quarter, or by 0.04 × 10²¹ V/m² where it is small."]}, "run_times": {"this_property": ["r²SCAN single point with electric field gradients (8 atoms, 2,592 k-points): 13 s on 16 vCPUs (AMD EPYC).", "r²SCAN single point with electric field gradients (8 atoms, 1,200 k-points): 33 s on 4 vCPUs (Intel Xeon).", "Together these used 5.7 vCPU-minutes."]}}